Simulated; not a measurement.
{"title": "Electromigration barriers: the Ru vacancy on Ru2Al3(001)", "crystal": {"formula": "Ru2Al3", "structure": "Os2Al3 type", "space group": "I4/mmm (139)", "r²SCAN conventional cell's edges in Å, and its angles": [3.077, 3.077, 14.286, 90.0, 90.0, 90.0]}, "face": "An ideal cut, bare and relaxed, with no search for a reconstruction or segregation. It has Al outermost. Of this plane's 5 ideal cuts it's the lowest in r²SCAN, at the exact composition. Of the 5 densest lattice planes that were compared, this has the lowest r²SCAN surface energy, as the mean of a cut's two sides. Those cuts are all between whole layers. A face with only part of its top layer wasn't among them, and can be lower.", "method": "Plane-wave PAW DFT, in a periodic slab of 112 atoms, 8.3 Å thick, with its lowest layers held, about 15 Å of vacuum and a dipole correction, at the perfect crystal's lattice at 0 K, with no spin–orbit coupling or zero-point energy. The learned potential PET-MAD proposed the starting structures, and gives none of the values. Structures and vibrations are r²SCAN's, without spin, with 0.25 eV of Gaussian smearing and k-points about 0.26 Å⁻¹ apart. Energies are single points on an interpolated mesh that is twice as fine, extrapolated from 0.15 eV of smearing to none, each with a search for lower electronic and magnetic states at 0.26 Å⁻¹. PBEsol and RPBE take those structures, scaled to their own volumes of the crystal. The smooth cutoff's middle is 450 eV in r²SCAN and 360 eV in the others.", "lab_check": "This method missed its lab check. The main method differed from 11 measured barriers of a metal's own adatom, on faces of Al, Cu, Ir, Rh and W, by 22% on average (9 too high), and gave no value for 1 more. Our limit for passing is 20%. Vacancies, formation energies and compounds' faces are unchecked.", "our_tests": "In r²SCAN, on pure metals, larger slabs moved 47 defects' easiest barriers on average by 5% of their mean size (0.29 eV at most, and 8 by over 10%), their formation energies by 10% (0.22 eV, and 22), and 39 activation energies by 4% (0.28 eV, and 7). Denser k-points moved barriers and activation energies by under 1% on average, and δD's prefactor by up to twofold. Compounds' faces weren't tested so. A search can miss a lower form or route. ", "about": "As this defect travels it carries 1 Ru atom the other way. A migration barrier is the highest saddle of the lowest route found on which the defect advances without end, over the lowest form that has the same atoms, which needn't lie on that route. How much it carries depends on its number too, so the activation energy adds its formation energy, with atoms taken from or given to the bulk. That is an effective energy at 300 °C, with the chemical potentials that the bulk's single defects set at the exact composition. δD is its number per area in equilibrium, with its vibrations' entropy, times its diffusion coefficient and an atom's volume, on a terrace with no steps or thermal expansion. Neither δD nor the activation energy is given where it forms for under 0.15 eV in this slab, since a face with so cheap a defect wouldn't stay as it was cut. Rates are from classical harmonic transition-state theory, with the forms in equilibrium with each other, and are poor for barriers under about 0.15 eV. All methods use r²SCAN's vibrations of all the free atoms, in which any mode under 1.0 THz counts as that, but for a saddle's unstable one. Diffusion is that of a walk on the listed hops. A hop with no prefactor of its own takes that of r²SCAN's limiting one, and a form with no vibrations of its own takes the entropy of r²SCAN's lowest. The walk's count of parallel paths can be threefold off. The temperatures stand for a working chip, an accelerated test and the hottest step in making its wiring, at zero pressure. The current's force isn't calculated here. Lengths are in Å, volumes in Å³, charges in e and moments in μB. Bader charges are rough, and are left out where the program found their basins unstable.", "search": {"about": "The potential tried hops of near atoms of either element into an empty site, and of two in a chain where one alone fell back. The defect had to stay within about 5 Å across, with at most three further misplaced atoms or empty sites, and no deeper than 1.6 Å. It sought no saddle over 7 eV. r²SCAN screened the likely hops by single points, and refined the lowest routes by climbing-image elastic bands.", "on the potential": {"forms": 5, "elastic bands": 14}, "in r²SCAN": {"single points": 2, "relaxations": 1, "elastic bands": 1}}, "supercell": [[12.3083, 0.0, 0.0], [0.0, 12.3083, 0.0], [0.0, 0.0, 23.0]], "top layers of the clean face, in r²SCAN": {"Al": {"mean Bader charge": 1.67}, "Ru": {"mean Bader charge": -2.69}}, "forms, with energies over each method's lowest": [{"form": 1, "energy, eV": {"r²SCAN": 0.0, "PBEsol": 0.0, "RPBE": 0.0}, "in r²SCAN": {"parts": [{"part": "Ru vacancy", "site's depth under the top": 1.2, "neighbours": {"Al": "4 at 2.33, 4 at 2.71", "Ru": "1 at 3.03, 4 at 3.07"}, "neighbours in the perfect cell": {"Al": "4 at 2.47, 4 at 2.67", "Ru": "1 at 3.05, 4 at 3.08"}, "neighbours' mean Bader charges": {"Al": 1.76, "Ru": -3.05}}], "structure": {"elements, in order": "Al32Ru16Al32Ru31", "positions": [[1.5385, 1.5385, 7.7581], [0.0, 0.0, 9.3615], [1.5385, 4.6156, 7.7581], [0.0, 3.0771, 9.3615], [1.5385, 7.6927, 7.7581], [0.0, 6.1542, 9.3615], [1.5385, 10.7698, 7.7581], [0.0, 9.2312, 9.3615], [4.6156, 1.5385, 7.7581], [3.0771, 0.0, 9.3615], [4.6156, 4.6156, 7.7581], [3.0771, 3.0771, 9.3615], [4.6156, 7.6927, 7.7581], [3.0771, 6.1542, 9.3615], [4.6156, 10.7698, 7.7581], [3.0771, 9.2312, 9.3615], [7.6927, 1.5385, 7.7581], [6.1542, 0.0, 9.3615], [7.6927, 4.6156, 7.7581], [6.1542, 3.0771, 9.3615], [7.6927, 7.6927, 7.7581], [6.1542, 6.1542, 9.3615], [7.6927, 10.7698, 7.7581], [6.1542, 9.2312, 9.3615], [10.7698, 1.5385, 7.7581], [9.2312, 0.0, 9.3615], [10.7698, 4.6156, 7.7581], [9.2312, 3.0771, 9.3615], [10.7698, 7.6927, 7.7581], [9.2312, 6.1542, 9.3615], [10.7698, 10.7698, 7.7581], [9.2312, 9.2312, 9.3615], [0.0, 0.0, 6.5], [0.0, 3.0771, 6.5], [0.0, 6.1542, 6.5], [0.0, 9.2312, 6.5], [3.0771, 0.0, 6.5], [3.0771, 3.0771, 6.5], [3.0771, 6.1542, 6.5], [3.0771, 9.2312, 6.5], [6.1542, 0.0, 6.5], [6.1542, 3.0771, 6.5], [6.1542, 6.1542, 6.5], [6.1542, 9.2312, 6.5], [9.2312, 0.0, 6.5], [9.2312, 3.0771, 6.5], [9.2312, 6.1542, 6.5], [9.2312, 9.2312, 6.5], [-0.0306, -0.0304, 12.0968], [0.0931, 0.0931, 14.7672], [-0.0307, 3.1077, 12.0968], [0.0933, 2.9838, 14.7668], [-0.0089, 6.151, 12.1087], [0.001, 6.1567, 14.8364], [-0.0089, 9.2344, 12.1088], [0.0008, 9.2285, 14.8364], [3.1076, -0.0304, 12.0968], [2.9839, 0.0932, 14.7671], [3.108, 3.1075, 12.0968], [2.9842, 2.984, 14.767], [3.0859, 6.151, 12.1088], [3.0762, 6.1567, 14.8364], [3.0859, 9.2344, 12.1088], [3.0762, 9.2286, 14.8364], [6.151, -0.0088, 12.1089], [6.1569, 0.001, 14.8366], [6.151, 3.0859, 12.1088], [6.1568, 3.0761, 14.8366], [6.1514, 6.1514, 12.115], [6.1427, 6.1428, 14.8353], [6.1514, 9.2339, 12.115], [6.1426, 9.2426, 14.8353], [9.2343, -0.0089, 12.1088], [9.2285, 0.0009, 14.8365], [9.2344, 3.0859, 12.1088], [9.2286, 3.0762, 14.8364], [9.2339, 6.1514, 12.1149], [9.2426, 6.1427, 14.8353], [9.2339, 9.2339, 12.115], [9.2426, 9.2426, 14.8353], [1.5386, 1.5386, 10.615], [1.5386, 4.6015, 10.6245], [1.5386, 4.6036, 13.6699], [1.5385, 7.6927, 10.614], [1.5385, 7.6926, 13.6423], [1.5385, 10.7839, 10.6245], [1.5384, 10.7816, 13.67], [4.6016, 1.5385, 10.6246], [4.6038, 1.5386, 13.6702], [4.6187, 4.6186, 10.6019], [4.6009, 4.6009, 13.6604], [4.6166, 7.6927, 10.6095], [4.612, 7.6926, 13.6518], [4.6187, 10.7668, 10.6019], [4.6009, 10.7846, 13.6604], [7.6927, 1.5386, 10.6141], [7.6926, 1.5385, 13.6422], [7.6927, 4.6166, 10.6095], [7.6926, 4.612, 13.6519], [7.6927, 7.6927, 10.6191], [7.6927, 7.6927, 13.6805], [7.6927, 10.7688, 10.6095], [7.6926, 10.7733, 13.6519], [10.7838, 1.5385, 10.6245], [10.7816, 1.5385, 13.67], [10.7667, 4.6187, 10.6018], [10.7844, 4.6009, 13.6603], [10.7688, 7.6927, 10.6095], [10.7733, 7.6925, 13.6518], [10.7667, 10.7668, 10.6019], [10.7844, 10.7845, 13.6604]]}}}], "hops, with energies likewise": [{"hop": 1, "from form": 1, "to form": 1, "moves": ["Ru goes 3.05 Å, from Ru's site to Ru's site"], "saddle, eV": {"r²SCAN": 3.12, "PBEsol": 3.07, "RPBE": 2.82}, "r²SCAN Vineyard prefactor from form 1, THz": 65.0}], "directions": {"in any direction": {"the hops in one period of r²SCAN's route, each in some orientation and sense": [1], "limiting hop": {"r²SCAN": 1, "PBEsol": 1, "RPBE": 1}, "migration barrier, eV": {"r²SCAN": 3.12, "PBEsol": 3.07, "RPBE": 2.82, "spread": "0.30 eV, or 10% of their mean size"}, "activation energy, with its formation, eV": {"r²SCAN": 4.71, "PBEsol": 4.61, "RPBE": 4.21, "spread": "0.50 eV, or 11% of their mean size"}, "rates": {"r²SCAN unstable mode, i THz": 3.3, "r²SCAN Vineyard prefactor from form 1, in the fixed cell, THz": 65.0, "log10 of the passages over one such saddle each way, per second, over the number of defects in the lowest form": {"100 °C": {"r²SCAN": -28.3, "PBEsol": -27.7, "RPBE": -24.3, "spread": 4.0}, "300 °C": {"r²SCAN": -13.6, "PBEsol": -13.2, "RPBE": -11.0, "spread": 2.6}, "400 °C": {"r²SCAN": -9.5, "PBEsol": -9.2, "RPBE": -7.3, "spread": 2.2}}}, "log10 of the defect's own diffusion coefficient at 300 °C, in cm²/s": {"r²SCAN": -28.6, "PBEsol": -28.2, "RPBE": -26.0}, "log10 of δD, in cm³/s": {"100 °C": {"r²SCAN": -71.5, "PBEsol": -70.1, "RPBE": -64.6, "spread": 6.9}, "300 °C": {"r²SCAN": -49.4, "PBEsol": -48.3, "RPBE": -44.8, "spread": 4.6}, "400 °C": {"r²SCAN": -43.2, "PBEsol": -42.3, "RPBE": -39.3, "spread": 3.9}}, "limiting saddle, in r²SCAN": {"moving atoms": [{"element": "Ru", "off the straight line": 0.15, "neighbours": {"Al": "2 at 2.37, 2 at 2.45"}, "Bader charge": -1.85}], "structure": {"elements, in order": "Al32Ru16Al32Ru31", "positions": [[1.5385, 1.5385, 7.7581], [0.0, 0.0, 9.3615], [1.5385, 4.6156, 7.7581], [0.0, 3.0771, 9.3615], [1.5385, 7.6927, 7.7581], [0.0, 6.1542, 9.3615], [1.5385, 10.7698, 7.7581], [0.0, 9.2312, 9.3615], [4.6156, 1.5385, 7.7581], [3.0771, 0.0, 9.3615], [4.6156, 4.6156, 7.7581], [3.0771, 3.0771, 9.3615], [4.6156, 7.6927, 7.7581], [3.0771, 6.1542, 9.3615], [4.6156, 10.7698, 7.7581], [3.0771, 9.2312, 9.3615], [7.6927, 1.5385, 7.7581], [6.1542, 0.0, 9.3615], [7.6927, 4.6156, 7.7581], [6.1542, 3.0771, 9.3615], [7.6927, 7.6927, 7.7581], [6.1542, 6.1542, 9.3615], [7.6927, 10.7698, 7.7581], [6.1542, 9.2312, 9.3615], [10.7698, 1.5385, 7.7581], [9.2312, 0.0, 9.3615], [10.7698, 4.6156, 7.7581], [9.2312, 3.0771, 9.3615], [10.7698, 7.6927, 7.7581], [9.2312, 6.1542, 9.3615], [10.7698, 10.7698, 7.7581], [9.2312, 9.2312, 9.3615], [0.0, 0.0, 6.5], [0.0, 3.0771, 6.5], [0.0, 6.1542, 6.5], [0.0, 9.2312, 6.5], [3.0771, 0.0, 6.5], [3.0771, 3.0771, 6.5], [3.0771, 6.1542, 6.5], [3.0771, 9.2312, 6.5], [6.1542, 0.0, 6.5], [6.1542, 3.0771, 6.5], [6.1542, 6.1542, 6.5], [6.1542, 9.2312, 6.5], [9.2312, 0.0, 6.5], [9.2312, 3.0771, 6.5], [9.2312, 6.1542, 6.5], [9.2312, 9.2312, 6.5], [0.0, -0.1685, 12.0551], [0.0, -0.3691, 15.2149], [0.0, 3.2456, 12.0551], [-0.0002, 3.4462, 15.2149], [0.0, 6.1674, 12.1012], [-0.0001, 6.229, 14.858], [0.0, 9.218, 12.1012], [-0.0001, 9.1564, 14.858], [3.1003, -0.0365, 12.0768], [2.9058, 0.1461, 14.73], [3.1004, 3.1136, 12.0768], [2.9057, 2.9309, 14.73], [3.0879, 6.1494, 12.1098], [3.101, 6.1553, 14.8347], [3.0879, 9.236, 12.1098], [3.101, 9.2301, 14.8347], [6.1541, -0.012, 12.1116], [6.1541, 0.0035, 14.8386], [6.1541, 3.0891, 12.1116], [6.1541, 3.0736, 14.8386], [6.1541, 6.1381, 12.1198], [6.1541, 6.1119, 14.8324], [6.1541, 9.2473, 12.1199], [6.1541, 9.2736, 14.8324], [9.2079, -0.0365, 12.0768], [9.4026, 0.1464, 14.7299], [9.208, 3.1135, 12.0769], [9.4021, 2.9312, 14.7302], [9.2204, 6.1494, 12.1098], [9.2072, 6.1554, 14.8347], [9.2204, 9.236, 12.1098], [9.2072, 9.2301, 14.8347], [1.5077, 1.5385, 10.6672], [1.5458, 4.6225, 10.6089], [1.5118, 4.6158, 13.698], [1.5422, 7.6927, 10.611], [1.5567, 7.6927, 13.6472], [1.5458, 10.7629, 10.6089], [1.5119, 10.7696, 13.6979], [4.6097, 1.5385, 10.6313], [4.5824, 1.5385, 13.6757], [4.62, 4.6202, 10.5993], [4.5914, 4.5827, 13.6575], [4.62, 7.6927, 10.6129], [4.6258, 7.6927, 13.6649], [4.62, 10.7652, 10.5992], [4.5915, 10.8027, 13.6575], [7.6986, 1.5385, 10.6313], [7.7257, 1.5386, 13.6756], [7.6883, 4.6202, 10.5993], [7.7167, 4.5827, 13.6575], [7.6883, 7.6927, 10.6129], [7.6824, 7.6927, 13.6649], [7.6883, 10.7652, 10.5993], [7.7168, 10.8027, 13.6575], [10.8006, 1.5385, 10.6672], [12.3083, 1.5385, 13.8168], [10.7625, 4.6225, 10.6089], [10.7963, 4.6158, 13.698], [10.7661, 7.6927, 10.611], [10.7515, 7.6927, 13.6472], [10.7625, 10.7629, 10.6089], [10.7963, 10.7696, 13.698]]}}}}, "for reference, copper's vacancy on (111), calculated alike": {"migration barrier, eV": {"r²SCAN": 0.74, "PBEsol": 0.75, "RPBE": 0.63}, "activation energy, with its formation, eV": {"r²SCAN": 1.61, "PBEsol": 1.68, "RPBE": 1.35}}, "doubts": ["Some of these results are doubtful; see the notes after them."], "notes_on_the_results": {"doubts": ["Among the single defects, which set the chemical potentials: The search found other magnetic states, lower by up to 0.53 eV in r²SCAN, 0.19 eV in PBEsol and 0.26 eV in RPBE. Their energies are used, but their structures weren't relaxed again. r²SCAN tends to overstate metals' magnetism."]}, "run_times": ["r²SCAN relaxation of the crystal, and its stresses in each functional, in the DFT code (5 atoms): 140 s on 16 vCPUs (AMD EPYC).", "r²SCAN relaxation of the clean face in the DFT code (7 atoms): 10 s on 16 vCPUs (AMD EPYC).", "r²SCAN relaxation (112 atoms): 21 s on 16 vCPUs (AMD EPYC).", "r²SCAN single point, with a search for lower electronic states, in the DFT code (112 atoms): 1,767 s on 16 vCPUs (AMD EPYC).", "PBEsol single point, with a search for lower electronic states, in the DFT code (112 atoms): 242 s on 16 vCPUs (AMD EPYC).", "RPBE single point, with a search for lower electronic states, in the DFT code (112 atoms): 283 s on 16 vCPUs (AMD EPYC).", "r²SCAN vibrations in the DFT code, 3 runs (111 to 112 atoms): 16 to 102 s each on one H200.", "search for forms and paths on a learned potential (111 atoms): 411 s on 16 vCPUs (Intel Xeon).", "r²SCAN single points on proposed structures in the DFT code (111 atoms): 71 s on 16 vCPUs (AMD EPYC).", "r²SCAN relaxation (111 atoms): 9 s on one H200.", "r²SCAN climbing-image elastic band in the DFT code (111 atoms): 23 s on one H200.", "r²SCAN single point, with a search for lower electronic states, in the DFT code, 2 runs (111 atoms): 52 to 62 s each on one H200.", "PBEsol single point, with a search for lower electronic states, in the DFT code, 2 runs (111 atoms): 16 to 22 s each on one H200.", "RPBE single point, with a search for lower electronic states, in the DFT code, 2 runs (111 atoms): 16 s each on one H200."]}